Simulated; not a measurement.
{"formula": "BiHgO2Br", "space_group": "P2_1/m", "property": "spin–orbit splittings at the band edges", "method": {"name": "r²SCAN with spin–orbit coupling", "program": "dft", "known_error": "In our tests on 11 semiconductors with no atom heavier than tellurium, r²SCAN's split-off energies were typically 5% under the measured ones (in Carrier and Wei, arXiv:cond-mat/0403409), while its gaps are usually too narrow, and its spin splittings have had only one test against measurement (Sakano et al., arXiv:1205.3005)."}, "notes": ["The bands, and so the gap, were made self-consistent with spin–orbit coupling, with no atom moved.", "The crystal has an inversion, which with time reversal keeps every level twofold, so no band's spins are split.", "Coordinates of k are in the reciprocal axes of the conventional cell.", "The remaining notes are on the crystal's structure and ground state.", "The gap in r²SCAN+rVV10 is typically 20 to 30% too narrow, by our tests."], "structure": {"cell": {"a": 6.448, "b": 4.216, "c": 7.635, "beta": 100.2}, "sites": [["Bi", "2e", 0.1775, 0.25, 0.4057], ["Hg", "2e", 0.1667, 0.25, 0.912], ["O", "2e", 0.9482, 0.25, 0.5844], ["O", "2e", 0.9879, 0.25, 0.1465], ["Br", "2e", 0.5304, 0.25, 0.8001]], "relaxed_in": "r²SCAN+rVV10", "starting_structure": "a calculated one, made by putting other elements into a structure from the Materials Project or the Crystallography Open Database and relaxing it with the learned potential PET-OMat"}, "values": {"r²SCAN_gap_without_the_coupling_eV": 2.01, "r²SCAN_gap_with_the_coupling_eV": 1.95, "valence_top_at": "zone-boundary point k = (0.5, 0, −0.5)", "conduction_bottom_at": "zone-boundary point k = (0, 0, 0.5)", "valence_spin_splitting_meV": 0, "valence_spin_splitting_coefficient_α_eV_Å": 0, "conduction_spin_splitting_meV": 0, "conduction_spin_splitting_coefficient_α_eV_Å": 0}, "ground_state": {"method": "r²SCAN+rVV10", "program": "dft", "energy_above_hull_meV_per_atom": 16, "magnetic_order": "none"}, "notes_on_the_results": {"notes": ["Without the coupling, neither edge is a threefold level that lies clear of the other bands, so no split-off energy is given."]}, "run_times": {"this_property": ["r²SCAN single point, 2 runs (10 atoms): 23 s (48 k-points) and 24 s (180 k-points) on 4 vCPUs (Intel Xeon).", "r²SCAN single point with band energies (10 atoms, 48 k-points, bands at 115 k-points): 6 s on 16 vCPUs (AMD EPYC).", "r²SCAN single point with band energies, 2 runs (10 atoms, 48 k-points): 12 s (bands at 10 k-points) and 32 s (bands at 39 k-points) on 4 vCPUs (Intel Xeon).", "r²SCAN+SOC single point with band energies (10 atoms, 48 k-points, with a search for the band edges over many further k-points): 8 s on 16 vCPUs (Intel Xeon).", "Together these used 9.8 vCPU-minutes."]}}